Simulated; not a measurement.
{"formula": "Pd5InSi", "space_group": "P4/mmm", "property": "relaxed structure and formation energy", "method": {"name": "r²SCAN", "program": "dft", "known_error": "On alloys and other crystals with few anions or none in our tests, it missed measured formation enthalpies by 0.05 eV per atom and volumes by 1.5% on average. Its competing phases and elements may have used one too. Put on one zero, their energies agreed within 0.13 meV per atom in nine of ten, but about one magnetic run in fifty ended in another state."}, "notes": ["A learned potential took the relaxation's first steps, and DFT finished it. No distortion of lower symmetry was looked for, except any that an order of spins or orbitals brings, so the crystal may be unstable against one.", "The hull is built from a list of measured and predicted phases of these elements, in the same method. Most of those were relaxed by a learned potential and then loosely by DFT, which in a few left the potential's cell as it was.", "In our tests the cohesive energies of 22 transition metals missed by 0.4 eV per atom on average, and a compound carries its elements' errors in proportion.", "The states at the Fermi level are averaged over about 0.1 eV.", "A label such as Pd1 counts that element's sites, in the structure's order.", "The formation energy is relative to fcc Pd (ferromagnetic in r²SCAN, unlike the real metal; the moments lower that metal by about 10 meV per Pd atom), tetragonal In and diamond Si.", "Our list of phases has no other structure of this formula, so none was compared."], "values": {"formation_energy_eV_per_atom": -0.613, "energy_above_hull_meV_per_atom": 0, "cohesive_energy_eV_per_atom": 4.55, "band_gap_eV": 0.0, "states_at_fermi_level_per_eV_per_atom": 0.27, "unenhanced_sommerfeld_coefficient_mJ_per_K2_per_mol_of_atoms": 0.64, "density_g_per_cm3": 10.23, "volume_Å3_per_atom": 15.65, "magnetic_order": "none", "dimensions_of_bonding": 3, "is_polar": false, "nearest_neighbours_Å": {"Pd–Si": 2.44, "Pd–In": 2.81}, "neighbours": {"Pd1": "4 In at 2.81 Å and 8 Pd at 2.86 Å [cuboctahedron]", "Pd2": "2 Si at 2.44 Å (109° apart), 7 Pd (4 at 2.81, 1 at 2.82 and 2 at 2.86 Å) and 2 In at 2.86 Å", "In": "12 Pd (4 at 2.81 and 8 at 2.86 Å) [cuboctahedron]", "Si": "8 Pd at 2.44 Å [cube]"}, "shortest_distances_of_other_pairs_Å": {"In–In": 3.97, "Si–Si": 3.97}, "lowest_mixture_of_other_formulas": [{"formula": "Pd7InSi2", "space_group": "I4/mmm", "share_of_atoms": 0.714, "formation_energy_eV_per_atom": -0.632, "structure_is_from": "Alexandria"}, {"formula": "Pd3In", "space_group": "I4/mmm", "share_of_atoms": 0.286, "formation_energy_eV_per_atom": -0.503, "structure_is_from": "the Materials Project"}], "energy_above_that_mixture_meV_per_atom": -18}, "structure": {"cell": {"a": 3.974, "c": 6.938}, "sites": [["Pd", "1a", 0, 0, 0], ["Pd", "4i", 0, 0.5, 0.2965], ["In", "1c", 0.5, 0.5, 0], ["Si", "1b", 0, 0, 0.5]], "relaxed_in": "r²SCAN", "before_relaxation": {"source": "a calculated one, made by putting other elements into a structure from the Materials Project or the Crystallography Open Database and relaxing it with the learned potential PET-OMat", "space_group": "P4/mmm", "cell": {"a": 4.013, "c": 6.996}, "sites": [["Pd", "1a", 0, 0, 0], ["Pd", "4i", 0, 0.5, 0.2969], ["In", "1c", 0.5, 0.5, 0], ["Si", "1b", 0, 0, 0.5]]}}, "notes_on_the_results": {"notes": ["The relaxed crystal is itself among the listed phases, one built by analogy with a form of Pt₅InSi.", "No lower state came from starting with parallel spins."]}, "run_times": {"relaxation_and_ground_state": ["r²SCAN single point, 5 runs (7 atoms): from 7 s (96 k-points, spin-polarised) to 18 s (810 k-points) on 4 vCPUs (AMD EPYC), summing to 58 s.", "r²SCAN relaxation (7 atoms, 384 k-points, 7 steps): 16 s on 4 vCPUs (AMD EPYC).", "r²SCAN relaxation (7 atoms, 810 k-points, 6 steps): 11 s on 16 vCPUs (AMD EPYC).", "r²SCAN single point with band energies (7 atoms, 392 k-points, bands at 205 k-points): 22 s on 4 vCPUs (AMD EPYC).", "Together these used 9.3 vCPU-minutes."]}}